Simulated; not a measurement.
{"formula": "K4LaTb3Se8", "space_group": "R-3m", "property": "band gap", "method": {"name": "HSE06, without phonons or spin–orbit coupling", "program": "our DFT code", "known_error": "In our tests on six semiconductors with 4f electrons in the core, HSE06's gap was narrower than the measured one, mostly an edge of absorption, by 0.35 eV on average and by up to 0.6."}, "notes": ["Whether the gap is direct is left open, since the calculated cell is nearly 4 copies of a smaller one, whose bands it folds together.", "Real 4f levels can lie within the gap, and absorb light below it.", "The remaining notes are on the crystal's structure and ground state.", "Tb is calculated as trivalent, with its 4f electrons held in the core, so their moment and levels are left out. Its PAW file is pslibrary's, regenerated with an added f projector that was set by agreement with VASP."], "structure": {"cell": {"a": 8.487, "c": 22.666}, "sites": [["K", "3a", 0, 0, 0], ["K", "9e", 0.5, 0, 0], ["La", "3b", 0, 0, 0.5], ["Tb", "9d", 0.5, 0, 0.5], ["Se", "6c", 0, 0, 0.2358], ["Se", "18h", 0.1616, 0.8384, 0.0963]], "relaxed_in": "r²SCAN+rVV10", "starting_structure": "a calculated one from the Alexandria database"}, "values": {"band_gap_eV": 2.74, "gap_type": null, "least_direct_gap_eV": null}, "ground_state": {"method": "r²SCAN+rVV10", "program": "our DFT code", "energy_above_hull_meV_per_atom": 7, "band_gap_eV": 2.29, "magnetic_order_without_4f_moments": "none"}, "run_times": {"this_property": ["Our DFT code, HSE06 single point with band energies (16 atoms, 25 k-points, bands at 3 k-points): 3.0 min on 16 vCPUs (Intel Xeon)."]}}